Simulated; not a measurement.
{"formula": "SrScAl4", "space_group": "F-43m", "property": "optical response and colour of a metal", "method": {"name": "r²SCAN", "program": "dft", "known_error": "In our tests on 21 metals, its reflectance near 633 nm missed the measured one by 4 percentage points in the median, but by 19 to 28 in copper, TiN and AuAl₂, and in an earlier test by 38 in VN."}, "notes": ["The spectrum is that of independent particles, without local fields or spin–orbit coupling. The free electrons' damping isn't calculated, but taken as 0.1 eV. The transitions between bands are smeared by 0.1 eV, and their lifetimes, which would smooth peaks and dips, are left out.", "A reflectance is a flat surface's at normal incidence, and the colour is that of its mirror reflection in daylight. They and ε are means over polarisations. The film is free-standing and has that mean ε, and the sunlight is AM1.5G. The sphere is far smaller than the wavelength, and a value for a range is a mean over photon energy.", "The lowest plasmon is taken as the first energy at which ε₁ rises through zero with an ε₂ under 2, or under 5 if that zero is sharp. The strongest peak of energy loss can lie far higher. Over 8 eV ε₁ often grazes zero, so the plasmon can be many eV wide, and another zero could have counted. Its energy hasn't been tested against measurement."], "structure": {"cell": {"a": 7.908}, "sites": [["Sr", "4a", 0, 0, 0], ["Sc", "4c", 0.25, 0.25, 0.25], ["Al", "16e", 0.6243, 0.6243, 0.6243]], "relaxed_in": "r²SCAN", "starting_structure": "a calculated one from the Alexandria database"}, "values": {"unscreened_plasma_energy_of_free_electrons_eV": 4.17, "lowest_plasmon_eV": 13.56, "interband_onset_eV": null, "reflectance_percent": {"450 nm": 59, "550 nm": 63, "633 nm": 58, "650 nm": 57}, "permittivity_at_633_nm": {"ε1": 4.9, "ε2": 30}, "interband_ε2": {"0.5 eV": 89, "0.75 eV": 47, "1 eV": 24, "1.25 eV": 22, "1.5 eV": 19, "2 eV": 31, "3 eV": 16, "5 eV": 5.9}, "colour_CIELAB": {"L*": 83, "a*": -2, "b*": 3, "C*": 3}, "sunlight_absorbed_by_an_opaque_piece_percent": 40, "daylight_through_a_10_nm_film_percent": 16, "absorption_of_a_small_sphere_in_water_um2_per_um3": {"400 to 700 nm": 12, "700 to 1350 nm": 5.6}, "mean_interband_ε2_from_800_to_2500_nm": 35}, "ground_state": {"method": "r²SCAN", "program": "dft", "energy_above_hull_meV_per_atom": 102, "magnetic_order": "none"}, "notes_on_the_results": {"notes": ["The mean ε₁ first rises through zero at 1.37 eV, but with an ε₂ of 20 that is too damped to count as a plasmon. The lowest zero that is sharp, or has little loss, is the plasmon at 13.56 eV.", "Up to 8 eV, the mean ε₂ of the transitions between bands has a local peak of 32 at 2.0 eV. It is already over 1 at 0.3 eV, the lowest energy that is looked at, so no onset is given. A clear window, in which it stays under 1 just above the plasmon, is looked for only where the plasmon lies under 5 eV.", "Between 0.5 and 5 eV, a small sphere of it in water absorbs with its most prominent peak at 1.40 eV, where its cross-section for each volume is 7.4 μm² per μm³ and ε is 1.1 + 19i. By 5 eV that cross-section has risen further, to 60. The sphere's plasmon needs ε₁ near −3.5 and a small ε₂."]}, "run_times": {"this_property": ["r²SCAN single point with independent-particle optics (6 atoms, 8×8×8 k-mesh, 64 bands, k·p interpolation between the k-points): 68 s on 4 vCPUs (Intel Xeon)."]}}